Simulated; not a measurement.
{"formula": "CsK2AsS4", "space_group": "I-42m", "property": "refractive index and optical absorption", "method": {"name": "r²SCAN+rVV10 by independent particles, moved to HSE06's gap, without excitons, local fields, phonons or spin–orbit coupling", "program": "dft", "known_error": "In our tests on 54 crystals with direct gaps over 1.2 eV, it missed the refractive index measured below the gap by 3% on average, while Abbe numbers were about a quarter too high, and absorption near the edge was often only half the measured."}, "notes": ["The onsets share the error of HSE06's gap. In our tests on 150 semiconductors to which it gave 1 to 4 eV, HSE06 missed the measured gap by 0.3 eV on average, and was up to about 1 eV too narrow in ionic ones.", "Coordinates of k are in the reciprocal axes of the conventional cell.", "The remaining notes are on the crystal's structure and ground state.", "The gap in r²SCAN+rVV10 is typically 20 to 30% too narrow, by our tests."], "values": {"refractive_index_at_long_wavelengths": 1.87, "electronic_permittivity": 3.51, "refractive_index_at_589_nm": 1.93, "refractive_index_at_589_nm_by_polarisation": {"across c": 1.94, "along c": 1.92}, "birefringence_at_long_wavelengths": 0.019, "birefringence_at_589_nm": 0.02, "abbe_number": 21, "onset_of_direct_absorption_at_1_per_μm_eV": 3.83, "onset_above_band_gap_eV": 0.52, "onset_of_direct_absorption_at_10_per_μm_eV": 4.38, "direct_absorption_at_589_nm_per_μm": 0, "efficiency_of_an_ideal_solar_cell_0.5_μm_thick_by_direct_absorption_percent": 0.5}, "structure": {"cell": {"a": 7.789, "c": 8.631}, "sites": [["Cs", "2a", 0, 0, 0], ["K", "4d", 0, 0.5, 0.25], ["As", "2b", 0, 0, 0.5], ["S", "8i", 0.1648, 0.1648, 0.3616]], "relaxed_in": "r²SCAN+rVV10", "starting_structure": "a calculated one from the Alexandria database"}, "ground_state": {"method": "r²SCAN+rVV10", "program": "dft", "energy_above_hull_meV_per_atom": 69, "magnetic_order": "none"}, "notes_on_the_results": {"notes": ["Every transition is moved up by 0.86 eV, which makes the least direct gap 3.31 eV, as in HSE06. That is also its band gap.", "The transition across r²SCAN+rVV10's least direct gap, at the zone-boundary point k = (0, 0, 1), is weak: its Kane energy 2|p|²/m is 0.03 eV, as a mean over polarisations (0.04 across c and 0.00 along c). That is summed over the 2 transitions within about 0.03 eV of the lowest. The first transition at that point whose mean Kane energy is 1 eV or more lies 2.32 eV higher.", "Direct absorption that is under 1 per μm, but can still matter in a thick piece, begins at the least direct gap of 3.31 eV.", "The polarisations' onsets lie close together: their spread, from where one reaches 1 per μm to where all do, is 0.02 eV.", "Up to 10 eV, the mean ε₂, smoothed by 0.1 eV, has peaks of 2.5 at 4.6 eV, 6.6 at 6.5 eV, 7.0 at 7.6 eV and 5.2 at 9.2 eV."]}, "run_times": {"this_property": ["HSE06 single point (8 atoms, 32 k-points): 16 s on 16 vCPUs (Intel Xeon).", "r²SCAN+rVV10 single point with independent-particle optics (8 atoms, 4×4×4 k-mesh, 79 bands, k·p interpolation between the k-points): 47 s on 4 vCPUs (Intel Xeon).", "r²SCAN+rVV10 single point with independent-particle optics (8 atoms, 4×4×4 k-mesh, 1 k-point for the optics, 17 empty bands): 28 s on 4 vCPUs (Intel Xeon).", "Together these used 9.3 vCPU-minutes."]}}